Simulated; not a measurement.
{"formula": "AgCuHgSiS4", "space_group": "I-4", "property": "point defect", "of": {"defect": "F on S's site"}, "method": {"name": "HSE06 supercell at one k-point, with the atoms held where r²SCAN left them after a search in PBEsol, and corrected for its size", "program": "VASP 6.6.1, with our DFT code for the band gap and the permittivities, and pydefect 0.10.1 for the correction", "known_error": "Twenty donors' levels were 0.13 eV from measured ones on average, but the eight deeper than 0.1 eV were 0.3 off and the worst 1.2."}, "notes": ["Charges from +1 to −1 were calculated, in a supercell of 48 atoms whose images lie 10.3 Å apart. There, at one mean-value k-point, away from Γ, VASP relaxed ten defect structures with PBEsol, and then, with r²SCAN, the best at each charge that the defect held. A relaxation stops, often at its first step in the second functional, once it is predicted to gain under 4 meV more in the first or 8 meV in the second, and that gain is counted. One that runs out of steps may have up to 50 meV left. The size correction (after Kumagai and Oba) uses a static permittivity of 10.4 to 15.5 by axis.", "Only the nearest neighbours are listed, so longer bonds may be left out.", "The remaining notes are on the crystal's structure and ground state.", "r²SCAN puts Cu's and Ag's filled d levels too high, so such a compound's gap is typically 0.6 to 1.1 eV too narrow, and can close."], "structure": {"cell": {"a": 5.574, "c": 10.657}, "sites": [["Ag", "2a", 0, 0, 0], ["Cu", "2b", 0, 0, 0.5], ["Hg", "2c", 0, 0.5, 0.25], ["Si", "2d", 0, 0.5, 0.75], ["S", "8g", 0.197, 0.2662, 0.6277]], "relaxed_in": "r²SCAN", "starting_structure": "a calculated one from the Open Quantum Materials Database"}, "values": {"host_band_gap_eV": 1.46, "stable_charges": [1, -1], "transition_levels": [{"charges": "+1/-1", "above_valence_band_eV": 1.29, "below_conduction_band_eV": 0.17}]}, "ground_state": {"method": "r²SCAN", "program": "our DFT code", "energy_above_hull_meV_per_atom": 7, "magnetic_order": "none"}, "notes_on_the_results": {"notes": ["VASP then ran HSE06 on three of the defect's structures and on the perfect cell, with the atoms held. Those are the states that were stable in r²SCAN or might become so, and the hybrid hasn't tested any other charge. The valence-band top is the perfect cell's highest level, moved by r²SCAN's step from its k-point to the true top, and the gap of 1.5 eV is HSE06's by our DFT code. These values leave out spin–orbit coupling, which narrows the ground state's gap by 0.03 eV.", "As the Fermi level rises through the gap, the defect's charge goes from +1 to −1. (+1/−1) lies 1.29 eV above the valence-band top and 0.17 eV below the conduction-band bottom. It takes more than one electron at once (negative U), and there the charge 0 lies 0.16 eV higher by a hydrogen-like estimate.", "Counting from the valence-band top, the study from r²SCAN's energies, in the same gap, has (+1/−1) at 1.16 eV.", "At a charge of +1, it has 1 Si at 1.61 Å, where S had 1 Si at 2.15 Å, 1 Cu at 2.29 Å, 1 Ag at 2.53 Å and 1 Hg at 2.60 Å (of which 1 Ag is now 3.38 Å away, 1 Cu is now 3.31 Å away and 1 Hg is now 3.38 Å away), and lies 0.6 Å off the site. At a charge of −1, it has 1 Si at 1.61 Å and 1 Hg at 2.61 Å, where S had 1 Si at 2.15 Å, 1 Cu at 2.29 Å, 1 Ag at 2.53 Å and 1 Hg at 2.60 Å (of which 1 Ag is now 3.22 Å away and 1 Cu is now 3.03 Å away), and lies 1.0 Å off the site, and one Hg atom has moved 1.4 Å towards the defect's site."]}, "run_times": {"this_property": ["Our DFT code, r²SCAN single point (8 atoms, 4×4×4 k-mesh): 6 s on 4 vCPUs (AMD EPYC).", "Our DFT code, HSE06 single point with band energies (8 atoms, 5×5×5 k-mesh, bands at 2 k-points): 60 s on 16 vCPUs (AMD EPYC).", "Our DFT code, r²SCAN single point with band energies (8 atoms, 128 k-points, bands at 4 k-points): 11 s on 4 vCPUs (AMD EPYC).", "Our DFT code, r²SCAN DFPT Γ-point phonons, permittivity and Born charges with their ground state (8 atoms, 245 k-points, 980-point k-mesh for the density and further k-points of its own for the field's response): 62 s on 16 vCPUs (AMD EPYC).", "pydefect, finite-size charge corrections, 11 runs: 2 to 3 s each on 4 vCPUs, summing to 25 s.", "Its runs, timed or not, include those on the perfect crystal, and the semilocal search for the defect's structures."]}}